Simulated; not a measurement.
{"formula": "Th3Pd4", "space_group": "R-3", "property": "optical response and colour of a metal", "method": {"name": "r²SCAN", "program": "dft", "known_error": "In our tests on 21 metals, its reflectance near 633 nm missed the measured one by 4 percentage points in the median, but by 19 to 28 in copper, TiN and AuAl₂, and in an earlier test by 38 in VN."}, "notes": ["The spectrum is that of independent particles, without local fields or spin–orbit coupling. The free electrons' damping isn't calculated, but taken as 0.1 eV. The transitions between bands are smeared by 0.1 eV, and their lifetimes, which would smooth peaks and dips, are left out.", "A reflectance is a flat surface's at normal incidence, and the colour is that of its mirror reflection in daylight. They and ε are means over polarisations. The film is free-standing and has that mean ε, and the sunlight is AM1.5G. The sphere is far smaller than the wavelength, and a value for a range is a mean over photon energy.", "The lowest plasmon is taken as the first energy at which ε₁ rises through zero with an ε₂ under 2, or under 5 if that zero is sharp. The strongest peak of energy loss can lie far higher. Over 8 eV ε₁ often grazes zero, so the plasmon can be many eV wide, and another zero could have counted. Its energy hasn't been tested against measurement."], "structure": {"cell": {"a": 13.847, "c": 5.756}, "sites": [["Th", "18f", 0.0403, 0.2094, 0.2374], ["Pd", "3a", 0, 0, 0], ["Pd", "3b", 0, 0, 0.5], ["Pd", "18f", 0.0515, 0.4443, 0.3794]], "relaxed_in": "r²SCAN", "starting_structure": "a calculated one from the Materials Project"}, "values": {"unscreened_plasma_energy_of_free_electrons_eV": 2.56, "least_unscreened_plasma_energy_over_polarisations_eV": 2.29, "polarisation_of_plasmon_and_onset": "along c", "lowest_plasmon_eV": 12.45, "interband_onset_eV": null, "reflectance_percent": {"450 nm": 44, "550 nm": 49, "633 nm": 53, "650 nm": 54}, "permittivity_at_633_nm": {"ε1": -2.0, "ε2": 16}, "interband_ε2": {"0.5 eV": 94, "0.75 eV": 66, "1 eV": 44, "1.25 eV": 32, "1.5 eV": 24, "2 eV": 16, "3 eV": 11, "5 eV": 11}, "plasmonic_quality_−ε1/ε2_at_633_nm": 0.12, "colour_CIELAB": {"L*": 76, "a*": 1, "b*": 6, "C*": 6}, "sunlight_absorbed_by_an_opaque_piece_percent": 42, "daylight_through_a_10_nm_film_percent": 30, "width_of_hyperbolic_range_eV": 0.0, "absorption_of_a_small_sphere_in_water_um2_per_um3": {"400 to 700 nm": 18, "700 to 1350 nm": 5.3}, "mean_interband_ε2_from_800_to_2500_nm": 49}, "ground_state": {"method": "r²SCAN", "program": "dft", "energy_above_hull_meV_per_atom": 10, "magnetic_order": "none"}, "notes_on_the_results": {"notes": ["The free electrons' plasma energy is 2.56 eV (2.3 across c and 3.0 along c). The plasmon is given for light polarised along c, where the crystal conducts best. That polarisation's ε₁ first rises through zero at 2.65 eV, but with an ε₂ of 12 that is too damped to count as a plasmon. The lowest zero that is sharp, or has little loss, is the plasmon at 12.45 eV.", "For light polarised along c, the ε₂ of the transitions between bands is already over 1 at 0.3 eV, the lowest energy that is looked at, so no onset is given. A clear window, in which it stays under 1 just above the plasmon, is looked for only where the plasmon lies under 5 eV.", "At 633 nm, depending on the polarisation, it reflects 51% across c and 57% along c, a contrast of 6 points.", "The absorption of a small sphere of it in water has no strong, clear peak between 0.5 and 5 eV, but rises to 46 μm² per μm³ by 5 eV. The sphere's plasmon needs ε₁ near −3.5 and a small ε₂.", "From 2.39 eV to 2.64 eV, ε₁ is negative for one polarisation and positive for another, and that is the widest of several such stretches. But to count as hyperbolic it has to be larger in size than ε₂ in both, and no such range is 0.05 eV wide. Within that stretch it comes nearest at 2.48 eV, where ε is 0.51 + 13i across c and −0.45 + 13i along c."]}, "run_times": {"this_property": ["r²SCAN single point with independent-particle optics (14 atoms, 200 k-points, 100-point k-mesh for the optics, 311 bands, k·p interpolation between the k-points): 66 s on 16 vCPUs (AMD EPYC)."]}}